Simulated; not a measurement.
{"formula": "NaI3O8", "space_group": "P-4", "property": "phonon spectrum", "method": {"name": "harmonic phonons by finite displacements in r²SCAN", "program": "The DFT code for the forces and phonopy 4.13 for the interpolation, with our own scripts for the force constants and sums", "known_error": "In our tests of r²SCAN on insulators without moments, the highest optical frequency at Γ, without any longitudinal shift, was typically 1.3% from the measured one (91 crystals) and the entropy at 298 K 1.2% (62), with nine in ten within about 6 and 4%, but one soft polar mode was 30% too low."}, "notes": ["The force constants are from frozen waves at 6 distinct wavevectors, on a superlattice that is at least 11 Å across.", "The LO–TO splitting is from Born charges and ε∞ found by perturbation theory with r²SCAN.", "The optical frequencies at Γ are without the shift of the longitudinal modes.", "The sums over the modes are given whether or not the crystal survives to each temperature, and leave out anharmonicity and thermal expansion.", "An instability between the calculated wavevectors could be missed, as could a weak one to a uniform strain.", "The Debye temperature is that of a Debye spectrum with the same mean frequency, and can lie far from the usual one, which rests on the sound waves.", "The dispersion's lines are in the reciprocal axes of the conventional cell, and run from Γ up to the wave that doubles the primitive cell. A point with * is interpolated, which is least sure for the lowest branches, and can make a real mode imaginary. At ζ = 0 the longitudinal modes have their shift for that direction.", "The values leave out spin–orbit coupling.", "The remaining notes are on the crystal's structure and ground state.", "The gap in r²SCAN is typically 20 to 30% too narrow, by our tests."], "structure": {"cell": {"a": 8.15, "c": 5.766}, "sites": [["Na", "1a", 0, 0, 0], ["Na", "1c", 0.5, 0.5, 0], ["I", "2g", 0, 0.5, 0.1059], ["I", "4h", 0.23, 0.2482, 0.613], ["O", "4h", 0.0133, 0.2257, 0.6583], ["O", "4h", 0.0891, 0.7343, 0.1412], ["O", "4h", 0.1675, 0.4472, 0.3017], ["O", "4h", 0.2682, 0.4272, 0.7873]], "relaxed_in": "r²SCAN", "starting_structure": "a calculated one from the Materials Project"}, "values": {"has_imaginary_modes": false, "highest_frequency_cm-1": 836, "optical_frequencies_at_gamma_cm-1": [45, 45, 56, 57, 75, 75, 88, 89, 89, 90, 104, 116, 116, 125, 131, 131, 143, 143, 144, 161, 161, 179, 180, 180, 181, 190, 190, 191, 200, 211, 211, 235, 235, 253, 257, 272, 274, 282, 317, 317, 324, 344, 344, 352, 353, 369, 377, 379, 379, 484, 484, 497, 518, 531, 531, 579, 629, 724, 724, 737, 743, 780, 781, 781, 790, 822, 823, 823, 828], "highest_longitudinal_frequency_at_gamma_cm-1": 833, "frequencies_at_zone_boundary_cm-1": {"X": [29, 30, 37, 37, 45, 56, 68, 68, 71, 78, 94, 96, 99, 104, 106, 122, 129, 134, 137, 143, 157, 158, 161, 163, 165, 168, 169, 179, 185, 198, 199, 202, 209, 216, 234, 248, 262, 268, 271, 274, 299, 307, 321, 322, 346, 348, 352, 354, 374, 374, 382, 397, 494, 502, 505, 513, 536, 545, 615, 616, 723, 724, 740, 742, 778, 786, 788, 815, 822, 824, 830, 832], "Z": [29, 29, 59, 59, 61, 68, 68, 68, 71, 80, 90, 90, 100, 105, 106, 132, 133, 133, 140, 143, 143, 157, 157, 158, 173, 176, 176, 183, 185, 185, 195, 208, 211, 211, 238, 238, 251, 261, 271, 274, 293, 315, 315, 320, 343, 343, 350, 362, 381, 382, 382, 385, 487, 487, 514, 516, 529, 529, 591, 611, 713, 713, 750, 765, 782, 782, 790, 795, 815, 820, 820, 825], "M": [30, 33, 48, 48, 51, 63, 63, 64, 66, 82, 97, 104, 107, 107, 118, 120, 120, 120, 140, 140, 150, 151, 155, 164, 167, 174, 174, 182, 184, 189, 189, 208, 208, 221, 227, 247, 259, 259, 269, 269, 307, 307, 314, 318, 344, 347, 356, 356, 373, 375, 375, 406, 486, 490, 506, 506, 534, 536, 624, 624, 717, 718, 741, 741, 786, 788, 788, 808, 824, 826, 826, 835], "R": [39, 45, 48, 54, 60, 66, 67, 75, 77, 81, 92, 94, 96, 99, 109, 122, 125, 141, 143, 149, 150, 157, 160, 162, 168, 174, 175, 177, 192, 193, 198, 204, 205, 211, 234, 237, 258, 262, 269, 272, 305, 305, 319, 325, 343, 345, 350, 356, 375, 375, 385, 392, 482, 489, 505, 516, 534, 540, 598, 600, 712, 714, 750, 754, 783, 785, 789, 795, 818, 820, 825, 826], "A": [46, 49, 49, 49, 54, 60, 70, 70, 81, 85, 89, 102, 104, 104, 119, 120, 120, 139, 140, 151, 151, 152, 157, 158, 174, 175, 175, 176, 187, 187, 204, 206, 206, 214, 220, 251, 252, 252, 272, 272, 310, 312, 312, 324, 340, 343, 352, 352, 379, 379, 382, 397, 486, 501, 502, 502, 518, 547, 605, 605, 707, 715, 750, 750, 784, 786, 786, 787, 822, 822, 827, 828]}, "dispersion_cm-1": {"(ζ, 0, 0)": {"ζ = 0": [0, 0, 0, 45, 51, 56, 57, 75, 76, 88, 89, 90, 91, 104, 116, 125, 125, 131, 131, 143, 143, 144, 161, 161, 179, 180, 181, 182, 190, 191, 196, 200, 211, 215, 235, 253, 257, 272, 274, 277, 282, 317, 323, 324, 344, 350, 352, 353, 369, 377, 379, 396, 484, 497, 518, 522, 531, 573, 579, 629, 724, 729, 737, 743, 780, 781, 790, 818, 822, 823, 828, 833], "ζ = 1/4*": [15, 19, 25, 47, 48, 55, 59, 73, 76, 80, 88, 94, 99, 102, 112, 123, 125, 131, 138, 142, 148, 151, 158, 161, 173, 175, 178, 181, 186, 195, 198, 202, 211, 215, 234, 250, 262, 267, 270, 280, 288, 314, 322, 323, 345, 349, 352, 353, 371, 376, 381, 397, 487, 499, 511, 521, 533, 554, 599, 626, 723, 726, 739, 743, 778, 784, 789, 816, 822, 824, 829, 833], "ζ = 1/2": [29, 30, 37, 37, 45, 56, 68, 68, 71, 78, 94, 96, 99, 104, 106, 122, 129, 134, 137, 143, 157, 158, 161, 163, 165, 168, 169, 179, 185, 198, 199, 202, 209, 216, 234, 248, 262, 268, 271, 274, 299, 307, 321, 322, 346, 348, 352, 354, 374, 374, 382, 397, 494, 502, 505, 513, 536, 545, 615, 616, 723, 724, 740, 742, 778, 786, 788, 815, 822, 824, 830, 832]}, "(ζ, ζ, 0)": {"ζ = 0": [0, 0, 0, 45, 51, 56, 57, 75, 76, 88, 89, 90, 91, 104, 116, 125, 125, 131, 131, 143, 143, 144, 161, 161, 179, 180, 181, 182, 190, 191, 196, 200, 211, 215, 235, 253, 257, 272, 274, 277, 282, 317, 323, 324, 344, 350, 352, 353, 369, 377, 379, 396, 484, 497, 518, 522, 531, 573, 579, 629, 724, 729, 737, 743, 780, 781, 790, 818, 822, 823, 828, 833], "ζ = 1/4*": [20, 26, 36, 44, 53, 57, 60, 66, 75, 80, 91, 97, 100, 102, 116, 118, 123, 132, 139, 143, 148, 155, 158, 161, 169, 171, 178, 183, 184, 189, 199, 205, 207, 219, 231, 248, 264, 264, 266, 277, 294, 314, 318, 322, 344, 349, 353, 355, 371, 376, 378, 401, 485, 501, 507, 516, 533, 545, 610, 627, 720, 725, 739, 742, 780, 786, 788, 814, 823, 825, 826, 835], "ζ = 1/2": [30, 33, 48, 48, 51, 63, 63, 64, 66, 82, 97, 104, 107, 107, 118, 120, 120, 120, 140, 140, 150, 151, 155, 164, 167, 174, 174, 182, 184, 189, 189, 208, 208, 221, 227, 247, 259, 259, 269, 269, 307, 307, 314, 318, 344, 347, 356, 356, 373, 375, 375, 406, 486, 490, 506, 506, 534, 536, 624, 624, 717, 718, 741, 741, 786, 788, 788, 808, 824, 826, 826, 835]}, "(0, 0, ζ)": {"ζ = 0": [0, 0, 0, 45, 45, 57, 57, 75, 75, 88, 89, 89, 92, 104, 116, 116, 130, 131, 134, 143, 143, 147, 161, 161, 179, 180, 180, 188, 190, 190, 191, 201, 211, 211, 235, 235, 253, 265, 274, 277, 282, 317, 317, 328, 344, 344, 353, 358, 377, 379, 379, 389, 484, 484, 509, 518, 531, 531, 579, 635, 724, 724, 743, 768, 781, 781, 790, 790, 822, 823, 823, 829], "ζ = 1/4*": [20, 20, 40, 54, 54, 58, 72, 73, 73, 87, 87, 89, 90, 103, 114, 126, 126, 132, 142, 143, 143, 150, 159, 159, 177, 177, 178, 185, 188, 188, 191, 206, 211, 211, 236, 236, 256, 260, 269, 278, 288, 316, 316, 325, 344, 344, 351, 360, 379, 380, 380, 387, 486, 486, 511, 517, 530, 530, 584, 624, 718, 718, 747, 767, 781, 781, 790, 792, 819, 821, 821, 827], "ζ = 1/2": [29, 29, 59, 59, 61, 68, 68, 68, 71, 80, 90, 90, 100, 105, 106, 132, 133, 133, 140, 143, 143, 157, 157, 158, 173, 176, 176, 183, 185, 185, 195, 208, 211, 211, 238, 238, 251, 261, 271, 274, 293, 315, 315, 320, 343, 343, 350, 362, 381, 382, 382, 385, 487, 487, 514, 516, 529, 529, 591, 611, 713, 713, 750, 765, 782, 782, 790, 795, 815, 820, 820, 825]}}, "density_of_states": {"bin_width_cm-1": 50, "percent_of_modes": [5, 13, 11, 14, 7, 6, 8, 8, 0, 3, 6, 1, 2, 0, 5, 6, 6]}, "mean_frequency_cm-1": 328, "mean_frequency_by_element_cm-1": {"Na": 163, "I": 189, "O": 401}, "debye_temperature_of_the_mean_frequency_K": 630, "widest_gap_cm-1": 76, "branch_groups": [{"branches": 44, "range_cm-1": [0, 328], "kinetic_energy_percent": {"O": 52, "I": 35, "Na": 13}}, {"branches": 4, "range_cm-1": [340, 362], "kinetic_energy_percent": {"O": 88, "I": 11}}, {"branches": 4, "range_cm-1": [369, 406], "kinetic_energy_percent": {"O": 85, "I": 14}}, {"branches": 8, "range_cm-1": [482, 635], "kinetic_energy_percent": {"O": 94}}, {"branches": 2, "range_cm-1": [707, 729], "kinetic_energy_percent": {"O": 88, "I": 12}}, {"branches": 2, "range_cm-1": [737, 768], "kinetic_energy_percent": {"O": 92}}, {"branches": 8, "range_cm-1": [777, 836], "kinetic_energy_percent": {"O": 89, "I": 11}}], "zero_point_energy_meV_per_atom": 61.1, "vibrational_free_energy_meV_per_atom": {"50 K": 61, "100 K": 58, "200 K": 44, "298 K": 22, "600 K": -82, "1000 K": -275}, "vibrational_entropy_J_per_K_mol_atoms": {"50 K": 3.1, "100 K": 8.5, "200 K": 17.8, "298 K": 24.9, "600 K": 40.1, "1000 K": 52.2}, "isochoric_heat_capacity_J_per_K_mol_atoms": {"50 K": 5.1, "100 K": 10.4, "200 K": 16.4, "298 K": 19.6, "600 K": 23.2, "1000 K": 24.2}, "isochoric_specific_heat_at_298_K_J_per_g_K": 0.441, "mean_on_site_force_constant_N_per_m": {"Na": 40, "I": 559, "O": 209}, "rms_displacement_along_one_axis_at_298_K_Å": {"Na": 0.152, "I": 0.111, "O": 0.146}, "rms_displacement_along_one_axis_at_0_K_Å": {"Na": 0.073, "I": 0.038, "O": 0.069}, "rms_displacement_by_axis_at_298_K_Å": {"Na": {"c": 0.168, "perpendicular to c": 0.143}, "I": {"c": 0.108, "perpendicular to c": 0.112}, "O": {"c": 0.146, "perpendicular to c": 0.146}}}, "ground_state": {"method": "r²SCAN", "program": "dft", "energy_above_hull_meV_per_atom": 0, "magnetic_order": "none"}, "notes_on_the_results": {"notes": ["The zone's boundary is listed only where a wave doubles the cell. The softest mode there has 66% of its kinetic energy on I and 31% on O. O moves furthest."]}, "run_times": {"this_property": ["r²SCAN single point, 39 runs (24 atoms, 32 k-points): 19 to 29 s each on 4 vCPUs (AMD EPYC), summing to 17 min.", "r²SCAN single point, 129 runs (48 atoms, 16 k-points): 13 to 40 s each on 16 vCPUs, summing to 41 min.", "r²SCAN DFPT permittivity and Born charges with their ground state (24 atoms, 24 k-points, further k-points of its own for the field's response): 26 s on 16 vCPUs (AMD EPYC).", "phonopy, phonon spectrum and thermal properties from given force constants (24 atoms): 4 s on 4 vCPUs (AMD EPYC).", "phonopy, phonon density of states from given force constants (24 atoms): 3 s on 4 vCPUs (AMD EPYC).", "phonopy, phonon dispersion from given force constants (24 atoms): 2 s on 4 vCPUs (AMD EPYC).", "Together these used 12 vCPU-hours."]}}